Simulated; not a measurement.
{"formula": "Bi2IrSe4Cl", "space_group": "C2/m", "property": "spin–orbit splittings at the band edges", "method": {"name": "r²SCAN with spin–orbit coupling", "program": "dft", "known_error": "In our tests on 11 semiconductors with no atom heavier than tellurium, r²SCAN's split-off energies were typically 5% under the measured ones (in Carrier and Wei, arXiv:cond-mat/0403409), while its gaps are usually too narrow, and its spin splittings have had only one test against measurement (Sakano et al., arXiv:1205.3005)."}, "notes": ["The bands, and so the gap, were made self-consistent with spin–orbit coupling, with no atom moved.", "The crystal has an inversion, which with time reversal keeps every level twofold, so no band's spins are split.", "Coordinates of k are in the reciprocal axes of the conventional cell.", "The remaining notes are on the crystal's structure and ground state.", "Without spin–orbit coupling, the gap in r²SCAN+rVV10 of a compound of Pb, Bi or Po can be far wider than the real one, as it is in PbTe and Bi₂Te₃."], "caution": "The crystal's structure or ground state is in some doubt; see the notes after the results.", "structure": {"cell": {"a": 12.243, "b": 3.929, "c": 8.735, "beta": 114.74}, "sites": [["Bi", "4i", 0.195, 0, 0.7188], ["Ir", "2a", 0, 0, 0], ["Se", "4i", 0.1515, 0, 0.3026], ["Se", "4i", 0.3853, 0, 0.0441], ["Cl", "2d", 0, 0.5, 0.5]], "relaxed_in": "r²SCAN+rVV10", "starting_structure": "a calculated one, made by putting other elements into a structure from the Materials Project or the Crystallography Open Database and relaxing it with the learned potential PET-OMat"}, "values": {"r²SCAN_gap_without_the_coupling_eV": 0.6, "r²SCAN_gap_with_the_coupling_eV": 0.57, "valence_top_at": "near k = (0.36, 0, 0.26)", "conduction_bottom_at": "Γ", "valence_spin_splitting_meV": 0, "valence_spin_splitting_coefficient_α_eV_Å": 0, "conduction_spin_splitting_meV": 0, "conduction_spin_splitting_coefficient_α_eV_Å": 0}, "ground_state": {"method": "r²SCAN+rVV10", "program": "dft", "energy_above_hull_meV_per_atom": 37, "magnetic_order": "none"}, "notes_on_the_results": {"notes": ["Without the coupling, neither edge is a threefold level that lies clear of the other bands, so no split-off energy is given.", "The remaining notes are on the crystal's structure and ground state.", "The crystal's relaxation moved far from the starting structure."]}, "run_times": {"this_property": ["r²SCAN single point, 2 runs (8 atoms): 10 s (54 k-points) and 26 s (240 k-points) on 4 vCPUs (Intel Xeon).", "r²SCAN single point with band energies (8 atoms, 120 k-points, bands at 233 k-points): 21 s on 16 vCPUs (Intel Xeon).", "r²SCAN single point with band energies (8 atoms, 120 k-points, bands at 35 k-points): 31 s on 4 vCPUs (Intel Xeon).", "r²SCAN+SOC single point with band energies (8 atoms, 108 k-points, with a search for the band edges over many further k-points): 16 s on 16 vCPUs (Intel Xeon).", "Together these used 14 vCPU-minutes."]}}